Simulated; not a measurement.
{"formula": "Fe3Pd13", "space_group": "Amm2", "property": "magnetic ground state among collinear orders", "method": {"name": "r²SCAN", "program": "dft", "known_error": "On metals of V to Ni other than oxides and halides in our tests, it told rightly whether a magnet has a net moment or is an antiferromagnet in 82 of 96, made strong magnets' net moments 14% too large on average, and gave moments to 13 of 22 that have no magnetic order. Its competing phases and elements may have used one too. Put on one zero, their energies agreed within 0.13 meV per atom in nine of ten, but about one magnetic run in fifty ended in another state."}, "notes": ["The moments are spins alone, and a site's is that within a sphere whose radius is about 0.4 of its atom's shortest bond.", "A label such as Fe1 counts that element's sites, in the structure's order.", "Moments that are too large can reverse the polarisation's sign, as they do in iron.", "r²SCAN puts the magnetic metals Cr, Fe and Co too low in energy beside many of their compounds, so one that has been made can seem unstable, most of all where that element is among its competing phases.", "In our tests r²SCAN made most magnetic metals' net moments too large, a few by over half. A weak moment can be several times too large, and even a large one may not be real."], "caution": "Some of these results are doubtful; see the notes after them.", "structure": {"cell": {"a": 7.696, "b": 7.646, "c": 7.918}, "sites": [["Fe", "2a", 0, 0, 0], ["Fe", "4c", 0.2609, 0, 0.2768], ["Pd", "2a", 0, 0, 0.5184], ["Pd", "2b", 0.5, 0, 0.0245], ["Pd", "2b", 0.5, 0, 0.5183], ["Pd", "4c", 0.2399, 0, 0.7696], ["Pd", "4d", 0, 0.2255, 0.2617], ["Pd", "4e", 0.5, 0.2477, 0.2713], ["Pd", "8f", 0.2445, 0.2418, 0.0205]], "relaxed_in": "r²SCAN", "starting_structure": "a calculated one from the Alexandria database"}, "values": {"magnetic_order": "ferromagnetic", "kind_of_order_is_decided_in_this_method": true, "net_moment_μB_per_formula_unit": 14.42, "magnetisation_T": 0.72, "site_moments_μB": {"Fe1": 3.56, "Fe2": 3.56, "Pd1": 0.29, "Pd2": 0.32, "Pd3": 0.31, "Pd4": 0.25, "Pd5": 0.36, "Pd6": 0.35, "Pd7": 0.34}, "spin_polarisation_at_fermi_level_percent": -61, "list_of_orders": [{"order": "parallel spins", "energy_meV_per_magnetic_atom": 0}, {"order": "spins opposed in none of the Fe1–Fe2 pairs at 2.98 Å, none of the Fe2–Fe2 pairs at 3.68 Å, half of the Fe1–Fe2 pairs at 4.66 Å and none at 6.07 Å", "energy_meV_per_magnetic_atom": 46}, {"order": "spins opposed in none of the Fe1–Fe2 pairs at 2.98 Å, none of the Fe2–Fe2 pairs at 3.68 Å, half of the Fe1–Fe2 pairs at 4.66 Å and all at 6.07 Å", "energy_meV_per_magnetic_atom": 55}, {"order": "spins opposed in all of the Fe1–Fe2 pairs at 2.98 Å, none of the Fe2–Fe2 pairs at 3.68 Å, all of the Fe1–Fe2 pairs at 4.66 Å and all at 6.07 Å", "energy_meV_per_magnetic_atom": 86}]}, "ground_state": {"method": "r²SCAN", "program": "dft", "energy_above_hull_meV_per_atom": 17}, "notes_on_the_results": {"notes": ["By their coarse meshes of k-points, the list's energies can be several meV off.", "The polarisation is averaged over about 0.1 eV, and is negative since it favours the minority spin.", "This is the lowest state found from 16 collinear starts. The list's distances and energies, per Fe, are from rougher runs with fewer k-points, on the structure relaxed from parallel spins. With the full k-points, and relaxed only where that promised a gain, the best other state of short period lies 58 meV per Fe higher. An order that turns over less often, as with two layers up and two down, lies closer to parallel spins, at +46 meV per Fe in the rougher runs, but isn't counted as the best other state. The list leaves out further states, from +71 up."]}}